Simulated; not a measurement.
{"formula": "LaAuGe", "space_group": "P-6m2", "property": "Bader charges", "method": {"name": "r²SCAN, with Bader's analysis of the density", "program": "our DFT code", "known_error": "In our tests on over 100 crystals, our DFT code's and VASP's mean charges of an element differed by 0.01 e in the median, and by about 0.3 e at most, in perchlorates, where our DFT code's match a calculation with all the electrons."}, "notes": ["A Bader charge is not an oxidation state: in a salt it's usually smaller, and in an alloy it also counts how the atoms share the space.", "Our own script averages the atoms' charges, and gives any maximum of the density on a bond between two like atoms of a non-metal or metalloid to those atoms.", "Electrons between the atoms, as in an electride, count as an atom's unless the density has a maximum there.", "The values leave out spin–orbit coupling."], "caution": "The crystal's structure or ground state is in some doubt; see the notes after the results.", "values": {"mean_charges_e": {"La": 1.65, "Au": -1.11, "Ge": -0.54}, "mean_basin_volumes_Å3": {"La": 22.5, "Au": 27.0, "Ge": 22.9}}, "structure": {"cell": {"a": 4.435, "c": 4.251}, "sites": [["La", "1a", 0, 0, 0], ["Au", "1d", "1/3", "2/3", 0.5], ["Ge", "1f", "2/3", "1/3", 0.5]], "relaxed_in": "r²SCAN", "starting_structure": "a guess, made by putting other elements into another crystal's structure, and relaxing or resizing it with learned potentials"}, "ground_state": {"method": "r²SCAN", "program": "our DFT code", "energy_above_hull_meV_per_atom": 29, "magnetic_order": "none"}, "notes_on_the_results": {"notes": ["The remaining notes are on the crystal's structure and ground state.", "The crystal lies 29 meV per atom above another structure of this formula, a measured one (COD 1510164) in space group P6_3mc."]}, "run_times": {"this_property": ["Our DFT code, r²SCAN single point with Bader charges (3 atoms, 3,600 k-points): 35 s on 4 vCPUs (Intel Xeon)."]}}